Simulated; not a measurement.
{"material": "amorphous In₉₀Sn₁₀ oxide", "family": "amorphous oxide semiconductors", "design": {"base": "In", "second": "Sn", "second_percent": 10, "third": null, "third_percent": 0, "fourth": null, "fourth_percent": 0}, "nominal_atomic_percent": {"In": 35.29, "O": 60.78, "Sn": 3.92}, "method": "One cell of this glass, which learned potentials quenched from the melt and DFT then relaxed. One cell's values scatter about the glass's. Springs kept the hot anions from pairing. So fast a quench leaves more disorder than a real glass has, and the composition may really crystallise or unmix. VASP then calculated the cells in r²SCAN+rVV10 at one k-point, without spin. A cell counts as relaxed if no force is over 0.15 eV/Å. A learned potential proposes how the ions follow a strain or a field, and directions in which it slides are pinned. That can leave one cell's modulus a fifth too high. The moduli are Voigt's averages, an upper bound. Neighbours are counted within 1.32 times the cation's usual distance to its three nearest anions, and their means are over the cations. The mean bond length averages each kind of bond's median. The formation energy is from the elements' crystals and molecules, whose runs had their own cutoff and k-meshes, with no correction. The electrons' responses are plain r²SCAN's. The spectrum is of independent electrons on a finer mesh, with the empty bands raised by HSE06's shift. Tauc's line is fitted where α is 30,000 to 200,000 per cm, and no gap is given where it ends well below the cells' lowest transitions. The index is at 633 nm, from ε∞ in a finite field, with that spectrum's dispersion.", "check_against_measurements": {"summary": "Against measurements on dense films and bulk glasses of oxides and oxynitrides, this method's mean error, and its root-mean-square error in a change, were: density 1% low and 5% (45 cases); Young's modulus 18% low and 21% (29 cases); index 1% high and 3% (34 cases); dielectric constant κ 3% low and 37% (76 cases); Tauc gap 13% low and 23% (31 cases, and 1 with no value). Over amorphous materials of all sorts, they were 1% high and 2% for 50 bond lengths, and 1% high and 13% for 53 coordination numbers. No formation energy or thermal conductivity was compared.", "properties": {"density": {"bar": "met", "least_change_taken_as_resolved": "12%"}, "Young's modulus": {"bar": "missed, with an error in a change of 21% (23% among films), against a bar of 11% and 64% for predicting no change", "least_change_taken_as_resolved": "26%"}, "refractive index": {"bar": "missed, with an error in a change of 4.1% among films, against a bar of 3.5% and 19% for predicting no change", "least_change_taken_as_resolved": "7%"}, "dielectric constant κ": {"bar": "missed, with an error in a change of 37% (45% among films), against a bar of 15% and 90% for predicting no change", "least_change_taken_as_resolved": "57%"}, "mean bond length": {"bar": "missed, with an error in a change of 2.7% among films, against a bar of 2% and 22% for predicting no change", "least_change_taken_as_resolved": "4%"}, "mean coordination number": {"bar": "missed, with an error in a change of 13% (15% among films), against a bar of 10% and 69% for predicting no change", "least_change_taken_as_resolved": "17%"}}}, "atoms_in_the_cell": {"In": 36, "O": 62, "Sn": 4}, "density_g_per_cm3": 6.76, "youngs_modulus_gpa": 100.756, "mean_coordination": 5.6, "mean_bond_length_angstrom": 2.157, "formation_energy_ev_per_atom": -1.748, "bulk_modulus_gpa": 104.912, "shear_modulus_gpa": 37.597, "failures": [], "structure_from_the_learned_potential": {"cubic_cell_side_angstrom": 11.143, "positions_angstrom": {"In": [[10.167, 2.994, 7.814], [0.923, 4.421, 5.056], [10.748, 9.491, 9.07], [5.55, 0.545, 6.992], [6.884, 3.371, 8.133], [3.345, 9.126, 9.376], [6.289, 5.888, 10.988], [0.869, 4.502, 1.41], [7.497, 2.334, 0.434], [2.571, 2.078, 2.878], [8.382, 0.437, 8.996], [2.013, 1.202, 10.771], [3.01, 2.773, 7.632], [6.14, 8.411, 2.633], [5.174, 5.116, 2.818], [1.127, 8.007, 6.605], [2.248, 7.397, 3.658], [4.703, 3.93, 5.36], [3.065, 6.869, 0.689], [3.7, 10.232, 1.72], [5.398, 0.522, 10.315], [4.021, 3.578, 10.751], [10.067, 2.159, 2.782], [0.947, 0.373, 7.105], [9.155, 6.278, 7.987], [6.95, 8.952, 8.153], [8.211, 10.667, 1.876], [10.88, 10.315, 4.039], [8.423, 4.408, 5.344], [8.502, 5.564, 2.535], [5.793, 1.368, 3.117], [1.169, 5.907, 9.041], [8.966, 7.815, 0.039], [8.338, 0.651, 5.47], [9.422, 4.498, 10.776], [8.669, 8.232, 5.083]], "O": [[4.192, 6.45, 4.08], [6.605, 6.446, 1.911], [8.956, 6.336, 4.384], [6.363, 1.228, 5.08], [2.653, 7.31, 8.283], [10.679, 8.955, 5.6], [9.189, 3.862, 3.498], [0.511, 11.028, 10.451], [10.175, 0.138, 7.97], [4.416, 3.073, 3.279], [8.581, 10.095, 4.07], [2.643, 3.394, 5.629], [10.178, 1.144, 4.619], [8.57, 9.349, 9.519], [3.784, 0.4, 3.545], [2.905, 8.54, 5.369], [3.534, 1.955, 9.53], [7.869, 1.551, 2.39], [7.713, 5.017, 7.226], [0.962, 2.234, 7.991], [7.613, 0.335, 10.998], [2.37, 2.927, 0.84], [7.984, 8.661, 1.603], [6.555, 7.905, 4.573], [1.227, 6.431, 5.221], [5.105, 2.831, 7.056], [5.575, 4.618, 9.417], [0.879, 3.229, 3.278], [8.627, 2.787, 9.581], [10.483, 4.8, 9.004], [1.424, 11.122, 5.121], [5.229, 10.087, 8.845], [1.575, 5.662, 10.973], [1.937, 0.327, 1.662], [5.412, 7.664, 7.626], [6.457, 1.426, 8.785], [2.287, 8.746, 0.122], [8.095, 6.387, 9.935], [1.064, 9.032, 2.821], [10.799, 8.591, 10.985], [4.483, 5.164, 0.858], [9.875, 6.037, 1.036], [10.479, 3.138, 0.897], [3.366, 0.65, 6.887], [5.397, 2.117, 0.615], [2.915, 4.613, 8.799], [5.875, 10.532, 2.121], [1.536, 9.707, 8.031], [4.047, 8.266, 2.196], [7.587, 4.34, 0.739], [10.428, 4.42, 6.288], [5.078, 9.819, 5.8], [4.599, 7.175, 10.219], [6.466, 4.448, 4.347], [8.435, 2.437, 6.73], [8.305, 7.87, 7.059], [3.646, 10.807, 10.861], [10.977, 7.397, 8.24], [10.339, 11.006, 1.997], [4.445, 5.691, 6.491], [7.507, 10.757, 7.152], [2.122, 5.843, 2.359]], "Sn": [[4.347, 6.081, 8.437], [0.676, 9.865, 0.995], [3.327, 10.563, 5.272], [4.906, 7.586, 5.654]]}}, "structure_relaxed_by_dft": {"cubic_cell_side_angstrom": 11.122, "positions_angstrom": {"In": [[10.151, 2.961, 7.812], [0.907, 4.402, 5.048], [10.725, 9.479, 9.048], [5.538, 0.548, 6.981], [6.861, 3.371, 8.118], [3.331, 9.125, 9.359], [6.275, 5.891, 10.965], [0.832, 4.509, 1.402], [7.499, 2.334, 0.447], [2.55, 2.077, 2.868], [8.366, 0.452, 8.982], [1.982, 1.213, 10.73], [3.005, 2.756, 7.624], [6.132, 8.397, 2.63], [5.17, 5.106, 2.806], [1.137, 7.994, 6.608], [2.233, 7.378, 3.66], [4.686, 3.913, 5.34], [3.055, 6.859, 0.692], [3.684, 10.21, 1.709], [5.393, 0.514, 10.315], [4.008, 3.571, 10.748], [10.053, 2.143, 2.774], [0.935, 0.37, 7.051], [9.158, 6.249, 7.945], [6.942, 8.934, 8.147], [8.183, 10.645, 1.877], [10.862, 10.297, 4.027], [8.407, 4.384, 5.337], [8.491, 5.559, 2.54], [5.771, 1.381, 3.089], [1.169, 5.883, 9.014], [8.962, 7.793, 0.036], [8.313, 0.65, 5.455], [9.395, 4.497, 10.747], [8.664, 8.22, 5.08]], "O": [[4.183, 6.437, 4.068], [6.6, 6.44, 1.908], [8.97, 6.324, 4.39], [6.339, 1.221, 5.053], [2.652, 7.303, 8.266], [10.673, 8.961, 5.613], [9.189, 3.854, 3.489], [0.481, 11.012, 10.425], [10.15, 0.158, 7.936], [4.392, 3.081, 3.271], [8.566, 10.075, 4.06], [2.624, 3.375, 5.622], [10.167, 1.144, 4.631], [8.562, 9.335, 9.512], [3.785, 0.404, 3.524], [2.901, 8.528, 5.364], [3.538, 1.956, 9.519], [7.862, 1.553, 2.4], [7.677, 5.022, 7.209], [0.968, 2.211, 7.994], [7.598, 0.333, 10.985], [2.346, 2.928, 0.837], [7.983, 8.636, 1.599], [6.559, 7.877, 4.566], [1.234, 6.407, 5.239], [5.093, 2.816, 7.036], [5.562, 4.611, 9.4], [0.863, 3.223, 3.268], [8.616, 2.775, 9.558], [10.47, 4.776, 8.986], [1.438, 0.001, 5.068], [5.22, 10.066, 8.836], [1.576, 5.649, 10.947], [1.914, 0.323, 1.658], [5.414, 7.646, 7.607], [6.436, 1.432, 8.786], [2.286, 8.739, 0.124], [8.098, 6.356, 9.913], [1.04, 8.997, 2.819], [10.795, 8.557, 10.963], [4.473, 5.164, 0.856], [9.888, 6.011, 1.046], [10.441, 3.113, 0.876], [3.353, 0.632, 6.877], [5.393, 2.116, 0.653], [2.903, 4.604, 8.768], [5.866, 10.505, 2.097], [1.534, 9.701, 8.015], [4.032, 8.249, 2.2], [7.567, 4.342, 0.741], [10.403, 4.413, 6.299], [5.083, 9.796, 5.773], [4.602, 7.174, 10.2], [6.465, 4.436, 4.333], [8.408, 2.434, 6.719], [8.304, 7.862, 7.054], [3.623, 10.807, 10.839], [10.956, 7.381, 8.234], [10.31, 10.992, 1.989], [4.44, 5.67, 6.473], [7.492, 10.738, 7.14], [2.098, 5.83, 2.359]], "Sn": [[4.34, 6.071, 8.415], [0.666, 9.846, 0.991], [3.333, 10.544, 5.245], [4.904, 7.567, 5.64]]}}, "run_times": ["melt and quench on the learned potential PET-MAD-S 1.6, 6 runs (102 atoms): 3,365 to 5,942 s each on 16 vCPUs (AMD EPYC, Intel Xeon).", "r²SCAN+rVV10 relaxation in VASP, 6 runs (102 atoms): 509 to 4,581 s each on 16 vCPUs (AMD EPYC, Intel Xeon).", "r²SCAN response to a field in VASP, 4 runs (102 atoms): 1,507 to 2,562 s each on 16 vCPUs (AMD EPYC, Intel Xeon).", "r²SCAN+rVV10 force constants in VASP, 4 runs (102 atoms): 834 to 1,404 s each on 16 vCPUs (AMD EPYC, Intel Xeon).", "r²SCAN+rVV10 elastic constants in VASP, 6 runs (102 atoms): 1,303 to 2,044 s each on 16 vCPUs (AMD EPYC, Intel Xeon).", "HSE06 levels in VASP, 4 runs (102 atoms): 202 to 349 s each on 16 vCPUs (AMD EPYC).", "r²SCAN optical spectrum in VASP, 4 runs (102 atoms): 1,468 to 2,119 s each on 16 vCPUs (AMD EPYC)."]}